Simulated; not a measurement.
{"material": "amorphous Ge₄₀Te₃₄Se₂₆", "family": "selector and phase-change alloys", "design": {"base": "Te", "second": "Se", "second_percent": 26, "third": "Ge", "third_percent": 40, "fourth": null, "fourth_percent": 0}, "nominal_atomic_percent": {"Ge": 40.0, "Se": 26.0, "Te": 34.0}, "method": "One cell of this glass, which learned potentials quenched from the melt and DFT then relaxed. One cell's values scatter about the glass's. The melts were cooled under a load, which was chosen to bring six trial glasses near their measured densities. So fast a quench leaves more disorder than a real glass has, and the composition may really crystallise or unmix. VASP then calculated the cells in r²SCAN+rVV10 at one k-point, without spin. A cell counts as relaxed if no force is over 0.15 eV/Å. A learned potential proposes how the ions follow a strain or a field, and directions in which it slides are pinned. That can leave one cell's modulus a fifth too high. The moduli are Voigt's averages, an upper bound. Neighbours are counted within 0.4 Å of the sum of their covalent radii but not across four-membered rings, and their means are over the atoms. The mean bond length averages each kind of bond's median. The formation energy is from the elements' crystals and molecules, whose runs had their own cutoff and k-meshes, with no correction. The electrons' responses are plain r²SCAN's. The spectrum is of independent electrons on a finer mesh, with the empty bands raised by HSE06's shift. Tauc's line is fitted where α is 100,000 to 400,000 per cm. The index is at 1550 nm, from that spectrum alone. The index leaves out the defects' absorption, below the Tauc gap or under 0.25 eV in r²SCAN. A nearly gapless cell's index can be a fifth from the others'.", "check_against_measurements": {"summary": "Against measurements on chalcogenide films and glasses, this method's mean error, and its root-mean-square error in a change, were: density 3% low and 4% (32 cases, and 1 with no value); Young's modulus 14% low and 20% (32 cases); index 7% high and 11% (18 cases); dielectric constant κ 4% high and 24% (8 cases, and 2 with no value); Tauc gap 22% low and 29% (27 cases). Over amorphous materials of all sorts, they were 1% high and 2% for 50 bond lengths, and 1% high and 13% for 53 coordination numbers. Between like materials the Tauc gap did no better than predicting no change. There were too few cases to judge dielectric constant κ. No formation energy or thermal conductivity was compared.", "properties": {"density": {"bar": "met", "least_change_taken_as_resolved": "10%"}, "Young's modulus": {"bar": "missed, with an error in a change of 20%, against a bar of 13% and 44% for predicting no change", "least_change_taken_as_resolved": "22%"}, "refractive index": {"bar": "missed, with an error in a change of 11%, against a bar of 3.5% and 22% for predicting no change", "least_change_taken_as_resolved": "13%"}, "mean bond length": {"bar": "missed, with an error in a change of 2.7% among films, against a bar of 2% and 22% for predicting no change", "least_change_taken_as_resolved": "4%"}, "mean coordination number": {"bar": "missed, with an error in a change of 13% (15% among films), against a bar of 10% and 69% for predicting no change", "least_change_taken_as_resolved": "17%"}}, "failed": {"Tauc gap, between like materials": "an error in a change of 29%, against a bar of 9% and 24% for predicting no change"}}, "atoms_in_the_cell": {"Ge": 40, "Se": 26, "Te": 34}, "density_g_per_cm3": 5.006, "youngs_modulus_gpa": 21.286, "mean_coordination": 2.76, "mean_bond_length_angstrom": 2.552, "formation_energy_ev_per_atom": -0.039, "bulk_modulus_gpa": 17.769, "shear_modulus_gpa": 8.185, "failures": [], "structure_from_the_learned_potential": {"cubic_cell_side_angstrom": 14.546, "positions_angstrom": {"Ge": [[6.226, 8.846, 12.366], [11.576, 2.091, 12.011], [13.663, 2.157, 2.889], [0.7, 0.919, 6.829], [3.777, 0.159, 13.333], [3.282, 11.887, 5.644], [12.56, 9.095, 10.349], [12.228, 10.421, 1.67], [1.071, 4.779, 6.752], [12.506, 11.972, 8.275], [8.161, 10.934, 0.9], [7.386, 3.583, 8.935], [1.557, 3.37, 11.277], [3.636, 8.255, 7.035], [12.757, 2.226, 9.736], [5.761, 11.32, 12.949], [1.245, 9.951, 2.915], [4.766, 3.789, 13.461], [9.446, 11.287, 10.351], [12.905, 6.92, 3.325], [6.588, 9.459, 8.711], [12.092, 6.265, 7.184], [4.342, 1.536, 5.327], [11.992, 13.675, 4.335], [12.53, 5.608, 12.013], [9.63, 12.782, 4.345], [8.314, 1.63, 3.724], [4.902, 9.153, 1.934], [0.129, 1.001, 13.22], [4.439, 5.759, 9.771], [6.75, 6.987, 0.537], [10.063, 6.26, 8.809], [8.061, 6.491, 7.121], [6.731, 12.739, 6.642], [14.421, 4.86, 3.298], [9.681, 4.31, 13.349], [6.476, 0.724, 6.564], [12.798, 12.833, 11.571], [14.14, 7.409, 0.352], [4.924, 1.743, 1.838]], "Se": [[2.296, 10.345, 7.14], [1.812, 5.473, 4.628], [13.584, 4.643, 10.146], [5.544, 11.396, 5.02], [9.199, 2.282, 12.182], [4.49, 14.542, 3.347], [9.045, 12.15, 6.54], [8.694, 1.528, 6.039], [7.167, 8.67, 6.556], [12.089, 3.914, 13.736], [3.823, 2.034, 11.861], [1.046, 5.838, 1.329], [6.399, 3.017, 3.31], [7.857, 13.882, 3.195], [6.677, 7.871, 2.826], [8.169, 9.026, 10.405], [0.57, 3.265, 13.568], [11.92, 1.478, 4.635], [8.168, 8.886, 14.052], [13.281, 4.274, 6.472], [11.91, 7.155, 1.149], [4.543, 8.436, 9.519], [6.119, 11.811, 8.791], [3.412, 3.325, 1.057], [14.136, 7.285, 12.54], [5.856, 0.542, 14.505]], "Te": [[8.231, 4.35, 0.945], [1.575, 6.805, 8.37], [6.786, 5.104, 10.956], [9.542, 10.433, 3.108], [6.081, 4.762, 6.986], [1.911, 12.377, 3.435], [4.188, 7.971, 14.312], [3.163, 14.14, 7.041], [12.194, 0.284, 13.775], [2.365, 2.961, 7.971], [5.589, 11.68, 1.178], [11.19, 13.819, 9.561], [13.429, 9.484, 4.034], [7.75, 12.946, 12.092], [3.08, 5.632, 12.191], [10.039, 6.4, 11.799], [13.689, 12.584, 6.034], [8.755, 5.535, 4.802], [6.482, 1.158, 9.14], [10.985, 9.851, 8.147], [0.349, 0.622, 10.645], [9.965, 3.651, 8.517], [14.416, 11.114, 9.826], [10.188, 2.745, 2.313], [10.872, 7.323, 4.948], [11.208, 10.6, 12.296], [12.986, 13.019, 2.062], [9.198, 13.102, 14.424], [3.788, 12.535, 11.843], [0.543, 9.885, 0.39], [1.228, 1.477, 4.255], [1.667, 14.227, 0.276], [13.795, 8.235, 7.563], [3.14, 8.407, 3.695]]}}, "structure_relaxed_by_dft": {"cubic_cell_side_angstrom": 14.556, "positions_angstrom": {"Ge": [[6.266, 8.826, 12.388], [11.661, 2.096, 12.012], [13.77, 2.103, 2.79], [0.753, 0.915, 6.866], [3.872, 0.215, 13.385], [3.313, 11.868, 5.642], [12.503, 9.086, 10.333], [12.161, 10.407, 1.678], [1.106, 4.756, 6.677], [12.439, 12.03, 8.288], [8.206, 10.952, 0.928], [7.419, 3.547, 9.005], [1.47, 3.423, 11.204], [3.621, 8.256, 7.041], [12.767, 2.198, 9.686], [5.747, 11.262, 13.047], [1.171, 10.044, 2.891], [4.746, 3.774, 13.456], [9.368, 11.329, 10.323], [12.924, 6.897, 3.306], [6.588, 9.411, 8.727], [12.121, 6.234, 7.151], [4.412, 1.542, 5.405], [11.917, 13.751, 4.329], [12.555, 5.626, 12.022], [9.565, 12.877, 4.355], [8.3, 1.656, 3.78], [4.821, 9.117, 1.867], [0.217, 0.992, 13.195], [4.424, 5.691, 9.773], [6.707, 6.958, 0.43], [10.102, 6.31, 8.818], [8.059, 6.446, 7.171], [6.746, 12.708, 6.694], [14.446, 4.831, 3.172], [9.697, 4.288, 13.395], [6.553, 0.687, 6.612], [12.832, 12.855, 11.544], [14.13, 7.463, 0.299], [4.934, 1.819, 1.897]], "Se": [[2.264, 10.349, 7.116], [1.837, 5.419, 4.545], [13.637, 4.628, 10.175], [5.58, 11.333, 5.087], [9.267, 2.216, 12.288], [4.484, 0.025, 3.356], [9.068, 12.117, 6.539], [8.79, 1.481, 6.076], [7.184, 8.628, 6.577], [12.13, 3.95, 13.749], [3.758, 1.995, 11.84], [1.065, 5.92, 1.248], [6.409, 3.076, 3.409], [7.716, 13.931, 3.284], [6.545, 7.731, 2.749], [8.192, 9.0, 10.415], [0.574, 3.276, 13.556], [11.929, 1.579, 4.488], [8.218, 8.927, 14.092], [13.341, 4.235, 6.467], [11.914, 7.175, 1.123], [4.528, 8.411, 9.526], [6.112, 11.754, 8.822], [3.445, 3.442, 1.165], [14.095, 7.394, 12.488], [5.94, 0.712, 14.555]], "Te": [[8.175, 4.315, 0.917], [1.564, 6.767, 8.342], [6.734, 5.051, 11.025], [9.497, 10.462, 3.157], [6.068, 4.691, 7.054], [1.949, 12.434, 3.442], [4.077, 8.008, 14.209], [3.238, 14.104, 7.049], [12.293, 0.281, 13.772], [2.404, 2.945, 7.946], [5.673, 11.684, 1.225], [11.146, 13.92, 9.611], [13.382, 9.497, 4.037], [7.707, 12.918, 12.224], [3.063, 5.614, 12.172], [10.049, 6.404, 11.846], [13.605, 12.664, 6.046], [8.736, 5.507, 4.828], [6.641, 1.087, 9.217], [10.996, 9.846, 8.126], [0.379, 0.616, 10.601], [9.999, 3.673, 8.616], [14.377, 11.094, 9.765], [10.195, 2.752, 2.356], [10.835, 7.305, 4.872], [11.178, 10.638, 12.225], [12.941, 13.006, 2.082], [9.353, 13.024, 14.466], [3.843, 12.597, 11.903], [0.461, 9.981, 0.36], [1.257, 1.55, 4.269], [1.755, 14.313, 0.331], [13.827, 8.22, 7.548], [3.071, 8.488, 3.681]]}}, "run_times": ["melt and quench on a learned NEP in LAMMPS, and an anneal on PET-MAD-S 1.6, 6 runs (100 atoms): 879 to 1,150 s each on 4 vCPUs (AMD EPYC).", "r²SCAN+rVV10 relaxation in VASP, 6 runs (100 atoms): 354 to 1,059 s each on 16 vCPUs (AMD EPYC, Intel Xeon).", "r²SCAN response to a field in VASP, 4 runs (100 atoms): 2,340 to 4,034 s each on 16 vCPUs (AMD EPYC, Intel Xeon).", "r²SCAN+rVV10 elastic constants in VASP, 6 runs (100 atoms): 567 to 1,640 s each on 16 vCPUs (AMD EPYC, Intel Xeon).", "HSE06 levels in VASP, 4 runs (100 atoms): 179 to 233 s each on 16 vCPUs (AMD EPYC, Intel Xeon).", "r²SCAN optical spectrum in VASP, 4 runs (100 atoms): 363 to 983 s each on 16 vCPUs (AMD EPYC, Intel Xeon).", "r²SCAN+rVV10 force constants in VASP, 3 runs (100 atoms): 611 to 758 s each on 16 vCPUs (AMD EPYC, Intel Xeon)."]}